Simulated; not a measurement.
{"formula": "BaTi4Te8", "space_group": "R-3m", "property": "electric field gradients and quadrupole couplings", "method": {"name": "r²SCAN+rVV10", "program": "dft", "known_error": "In our tests on 74 crystals, none a known magnet or with a U, 83 quadrupole couplings lay typically 10% from the measured ones, but small ones can be far off, and in four salts with nearly degenerate d orbitals Fe's Mössbauer splittings were mostly 1.6 to 3 times too large."}, "notes": ["The gradients are for atoms at rest. Vzz is the tensor's principal value of largest size. A coupling is the size of eQVzz/h, for the isotope's tabulated quadrupole moment Q (Stone, IAEA, INDC(NDS)-0833, 2021). A site's number counts its element's sites in the structure's order.", "Spin–orbit coupling is left out, which can move the gradients at and beside Te. In our tests it moved some heavy elements' by next to nothing, and Bi's in Bi₂Se₃ by over half.", "The gradients are those of the magnetic state, whose order, uneven filling of the orbitals or slight distortion can give a site a gradient or an asymmetry that the structure's symmetry forbids. Where it makes a site's atoms differ, the largest is given. An NQR line leaves out the hyperfine field of that order, which would split it.", "The remaining notes are on the crystal's structure and ground state.", "r²SCAN+rVV10 can give a metal moments that are too large, or that the real one lacks, and can choose the wrong order."], "caution": "Some of these results are doubtful; see the notes after them.", "values": {"sites": {"Ba": {"Vzz_1e21_V_per_m2": -6.86, "asymmetry": 0.0, "isotope": "137Ba", "quadrupole_coupling_size_MHz": 39.2, "highest_NQR_line_MHz": 19.6}, "Ti1": {"Vzz_1e21_V_per_m2": -2.77, "asymmetry": 0.0, "Vzz_axis": "along c", "isotope": "49Ti", "quadrupole_coupling_size_MHz": 16.5, "highest_NQR_line_MHz": 3.54}, "Ti2": {"Vzz_1e21_V_per_m2": -2.43, "asymmetry": 0.03, "Vzz_axis": "at 46° to its shortest bond (to Te)", "isotope": "49Ti", "quadrupole_coupling_size_MHz": 14.5, "highest_NQR_line_MHz": 3.11}, "Te1": {"Vzz_1e21_V_per_m2": -10.4, "asymmetry": 0.0}, "Te2": {"Vzz_1e21_V_per_m2": -8.45, "asymmetry": 0.33}}}, "structure": {"cell": {"a": 7.744, "c": 25.075}, "sites": [["Ba", "3a", 0, 0, 0], ["Ti", "3b", 0, 0, 0.5], ["Ti", "9d", 0.5, 0, 0.5], ["Te", "6c", 0, 0, 0.2334], ["Te", "18h", 0.1636, 0.8364, 0.5663]], "relaxed_in": "r²SCAN+rVV10", "starting_structure": "a calculated one from the Alexandria database"}, "ground_state": {"method": "r²SCAN+rVV10", "program": "dft", "energy_above_hull_meV_per_atom": 59, "magnetic_order": "ferromagnetic", "kind_of_order_is_decided_in_this_method": false}, "notes_on_the_results": {"notes": ["At Ti2, a coarser mesh of k-points changes the gradient by 6%.", "At Ba, Te1 and Te2, a coarser mesh of k-points may change the gradient by up to a quarter, or by 0.04 × 10²¹ V/m² where it is small.", "The remaining notes are on the crystal's structure and ground state.", "The magnetic order is undecided, since the lowest states are too close to rank with confidence."]}, "run_times": {"this_property": ["r²SCAN+rVV10 single point with electric field gradients, 2 runs (13 atoms, spin-polarised): 66 s (245 k-points) and 88 s (675 k-points) on 16 vCPUs (AMD EPYC)."]}}